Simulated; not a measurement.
{"formula": "KTiVBr6", "space_group": "C2/c", "property": "Bader charges", "method": {"name": "r²SCAN+U+rVV10 (U = 1.4 eV on Ti and 1 eV on V), with Bader's analysis of the density", "program": "our DFT code", "known_error": "In our tests on over 100 crystals, our DFT code's and VASP's mean charges of an element differed by 0.01 e in the median, and by about 0.3 e at most, in perchlorates, where our DFT code's match a calculation with all the electrons."}, "notes": ["A Bader charge is not an oxidation state: in a salt it's usually smaller, and in an alloy it also counts how the atoms share the space.", "Our own script averages the atoms' charges, and gives any maximum of the density on a bond between two like atoms of a non-metal or metalloid to those atoms.", "The remaining notes are on the crystal's structure and ground state.", "The crystal's structure is within 0.1 Å of space group P-31c.", "In our tests on five chlorides and bromides, the gap in r²SCAN with a U was up to 1.5 eV too narrow.", "r²SCAN+U+rVV10 can choose the wrong magnetic order, or give one to a crystal that really has none.", "With a U, an order of the d orbitals can distort a crystal far more than it really does."], "caution": "The crystal's structure or ground state is in some doubt; see the notes after the results.", "structure": {"cell": {"a": 6.782, "b": 11.735, "c": 14.052, "beta": 90.09}, "sites": [["K", "4a", 0, 0, 0], ["Ti", "4e", 0, 0.3335, 0.25], ["V", "4e", 0, 0.6689, 0.25], ["Br", "8f", 0.1325, 0.4988, 0.3558], ["Br", "8f", 0.1796, 0.186, 0.356], ["Br", "8f", 0.1876, 0.183, 0.8577]], "relaxed_in": "r²SCAN+U+rVV10 (U = 1.4 eV on Ti and 1 eV on V)", "starting_structure": "a calculated one from the Alexandria database"}, "values": {"mean_charges_e": {"K": 0.86, "Ti": 1.81, "V": 1.36, "Br": -0.67}, "mean_basin_volumes_Å3": {"K": 21.9, "Ti": 10.4, "V": 12.2, "Br": 38.3}}, "ground_state": {"method": "r²SCAN+U+rVV10", "program": "our DFT code", "energy_above_hull_meV_per_atom": 22, "magnetic_order": "ferromagnetic", "kind_of_order_is_decided_in_this_method": false}, "notes_on_the_results": {"notes": ["The remaining notes are on the crystal's structure and ground state.", "The crystal's relaxation began in space group P-31c with 18 atoms in the primitive cell, and didn't keep that symmetry.", "The magnetic order is undecided, since the lowest states are too close to rank with confidence."]}, "run_times": {"this_property": ["Our DFT code, r²SCAN+U+rVV10 single point with Bader charges (18 atoms, 75 k-points, spin-polarised): 84 s on 16 vCPUs (Intel Xeon)."]}}